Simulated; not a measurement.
{"formula": "Sn2TeSe", "space_group": "R3m", "property": "plasma frequency and Fermi velocity", "method": {"name": "r²SCAN+rVV10", "program": "The DFT code and BoltzTraP2 26.3.1", "known_error": "In our tests on 28 metals, its plasma frequencies missed the measured ones by 13% in the median and were mostly too high, most of all in the magnets Fe and FeSn, at 1.7 and 2.6 times the measured."}, "notes": ["BoltzTraP2 interpolated the bands from 512 irreducible k-points. The sums over the Fermi surface are at 300 K, without spin–orbit coupling. The plasma frequency is Drude's, unscreened. All electrons are taken to have one mean free path λ, which isn't calculated. Correlations that make electrons heavier are left out."], "caution": "Some of these results are doubtful; see the notes after them.", "structure": {"cell": {"a": 4.202, "c": 24.507}, "sites": [["Sn", "3a", 0, 0, 0], ["Sn", "3a", 0, 0, 0.1809], ["Te", "3a", 0, 0, 0.4027], ["Se", "3a", 0, 0, 0.5747]], "relaxed_in": "r²SCAN+rVV10", "starting_structure": "a calculated one from the Alexandria database"}, "values": {"plasma_frequency_eV": 0.74, "rms_fermi_velocity_1e5_m_per_s": 3.49, "resistivity_times_mean_free_path_1e-16_ohm_m2": 325, "lowest_plasma_frequency_eV": 0.68, "highest_plasma_frequency_eV": 0.85, "resistivity_times_mean_free_path_along_best_axis_1e-16_ohm_m2": 243, "resistivity_times_mean_free_path_along_worst_axis_1e-16_ohm_m2": 391}, "ground_state": {"method": "r²SCAN+rVV10", "program": "dft", "energy_above_hull_meV_per_atom": 86, "magnetic_order": "none"}, "notes_on_the_results": {"notes": ["The plasma frequency is 0.68 eV in the ab plane and 0.85 along c, with a root mean square of 0.74. On their own k-mesh, these sums have 0.054 states per eV and atom at the Fermi level.", "The resistivity times λ is 391 × 10⁻¹⁶ Ω m² in the ab plane and 243 along c, with a harmonic mean of 325.", "In this method it has few carriers, whose number rests on a slight overlap of the bands, so these figures are only rough.", "The remaining notes are on the crystal's structure and ground state.", "Another structure of this formula, one from Alexandria in space group R-3m, lies 54 meV per atom below the crystal.", "The ground state's bands, in r²SCAN+rVV10, touch or overlap only slightly, and that functional can close a real gap."]}, "run_times": {"this_property": ["r²SCAN+rVV10 single point with band energies, 2 runs (4 atoms, 432 k-points): 13 s (bands at 80 k-points) and 15 s (bands at 213 k-points) on 4 vCPUs (AMD EPYC).", "r²SCAN+rVV10 single point with band energies, 3 runs (4 atoms, 432 k-points): from 10 s (bands at 512 k-points) to 11 s (bands at 320 k-points) on 16 vCPUs (AMD EPYC), summing to 31 s.", "BoltzTraP2, band interpolation and Boltzmann transport, 3 runs (4 atoms, 2 bands): from 4 s (80 irreducible k-points) to 6 s (512 irreducible k-points) on 4 vCPUs (AMD EPYC), summing to 14 s.", "Together these used 11 vCPU-minutes."]}}